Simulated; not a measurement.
{"formula": "GdFeO3", "space_group": "Pnma", "property": "the optical frequencies, with the atoms that move in each", "method": {"name": "lattice dynamics at Γ, starting from the crystal as relaxed in LDA", "program": "our DFT code", "run_in": "LDA", "as_run": ["Our DFT code calculated the vibrations at Γ by perturbation theory in LDA, for the relaxed crystal, in its magnetic order and averaged over that order's domains."], "in_general": "The harmonic frequencies at the zone centre of the primitive cell are calculated in the ground state's own method and magnetic order, for a metal or an insulator. They leave out the longitudinal shift, anharmonicity and the rest of the zone, so they can't show that a crystal is stable. Against 15 or more crystals' measurements, r²SCAN's and HSE06's highest frequency was typically 2 or 3% off, more if soft. Our DFT code gives the force constants, or VASP the forces on displaced atoms, from which our own scripts take them. The scripts impose the crystal's symmetry and the acoustic sum rule, and find the modes.", "caveats": ["The ground state's runs didn't search the filling of the open d or f shell, so a state of lower energy, perhaps with a gap, may have been missed."]}, "notes": ["Our DFT code calculated the vibrations at Γ by perturbation theory in LDA, for the relaxed crystal, in its magnetic order and averaged over that order's domains."], "structure": {"cell": {"a": 5.382, "b": 7.308, "c": 5.09}, "sites": [["Gd", "4c", 0.0649, 0.25, 0.4823], ["Fe", "4a", 0, 0, 0], ["O", "4c", 0.48, 0.25, 0.5865], ["O", "8d", 0.2033, 0.5444, 0.6975]], "relaxed_in": "LDA", "starting_structure": "a measured one from the Crystallography Open Database"}, "values": {"lowest_optical_vibration_at_Γ_in_cm⁻¹": 95, "highest_vibration_at_Γ_without_the_longitudinal_shift_in_cm⁻¹": 630}, "notes_on_the_results": {"notes": ["Optical vibrations at Γ in cm⁻¹, each with the element that has the largest share of its kinetic energy: 95 (90% Gd), 102 (97% Gd), 103 (94% Gd), 118 (83% Gd), 129 (83% Gd), 145 (99% Gd), 145 (97% Gd), 152 (94% Gd), 161 (99% Gd), 179 (40% Fe), 185 (60% Fe), 188 (43% Fe), 201 (48% Fe), 202 (65% Fe), 241 (80% Fe), 263 (97% O), 267 (96% O), 274 (79% Fe), 288 (99% O), 292 (65% Fe), 293 (85% Fe), 298 (69% O), 304 (98% Fe), 322 (99% O), 323 (89% O), 323 (100% O), 330 (78% Fe), 342 (83% Fe), 348 (72% O), 356 (87% O), 375 (98% O), 386 (81% O), 396 (71% O), 398 (97% O), 402 (97% O), 458 (85% O), 471 (81% O), 473 (91% O), 477 (98% O), 480 (99% O), 480 (99% O), 488 (87% O), 504 (95% O), 526 (100% O), 530 (100% O), 543 (88% O), 545 (100% O), 548 (83% O), 554 (100% O), 558 (86% O), 562 (86% O), 576 (93% O), 587 (100% O), 605 (80% O), 606 (84% O), 613 (100% O), 630 (100% O).", "Each element's frequency in cm⁻¹, if one of its atoms moved in every primitive cell, all in step, with the other atoms held, as a root mean square over sites and directions: Gd 148, Fe 318 and O 457. The root mean square of all the frequencies at Γ, with the three acoustic ones as zero, is 387 cm⁻¹."]}, "run_times": {"this_calculation": ["Our DFT code, LDA DFPT Γ-point phonons with their ground state (20 atoms, 420 k-points, spin-polarised): 2.8 h on 16 vCPUs (AMD EPYC)."]}}